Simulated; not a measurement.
{"formula": "Hf4CuZn3", "space_group": "P4/mmm", "property": "orbital make-up of the electronic states", "method": {"name": "r²SCAN, with Löwdin's projections of the states", "program": "our DFT code", "known_error": "In our tests on 61 crystals, our DFT code and VASP agreed within 0.05 eV on a centre and 1 point on a share nine times in ten, but another choice of orbitals often changes a share by 10 to 60% of itself, and typically moves a centre by 0.1 eV, or by 0.3 for an early metal's d and 0.7 for a metal's p."}, "notes": ["Our DFT code projects the states on free atoms' orbitals, made orthogonal by Löwdin's method, and our own script averages over energy, so counts and shares are approximate.", "A shell's centre is the mean energy of the middle 80% of its filled states, over all its element's atoms, and its marks are the means around their 10% and 90% points. Its count includes its share of the bonds, so a formally empty shell has one too.", "In our tests against measurement (in arXiv:1505.05245 and arXiv:2007.11150), r²SCAN put the d states of Zn and Cd 1.6 to 3.2 eV too high.", "Energies are from the Fermi level, and states are counted down to −12 eV, or −17 for Hf 5d and Zn 3d. A shell may have gaps between its marks, so its centre is a mean and needn't be a level. Weight in a distant band can pull a mark far out, and the centre too.", "Densities of states are of both spins, and are converged to about 5%, except beside narrow peaks and in dips. Those at the Fermi level are averaged over about 0.1 eV, so beside a steep edge they take in its tail.", "The rest of the states lies in shells that aren't named, such as most elements' outer s, or in no orbital, as between the atoms. Most metals' empty p shells aren't projected on, so their neighbours' counts and shares take in part of that weight.", "These states are calculated without spin–orbit coupling, which would split Hf 5d."], "caution": "The crystal's structure or ground state is in some doubt; see the notes after the results.", "values": {"filled_shells": {"Hf 5d": {"electrons_per_atom": 3.5, "centre_eV": -2.04, "lower_mark_eV": -5.3, "upper_mark_eV": -0.3}, "Cu 3d": {"electrons_per_atom": 9.6, "centre_eV": -3.44, "lower_mark_eV": -4.0, "upper_mark_eV": -2.4}, "Zn 3d": {"electrons_per_atom": 9.9, "centre_eV": -7.44, "lower_mark_eV": -7.6, "upper_mark_eV": -7.2}}, "states_at_the_fermi_level_per_eV_per_atom": 0.62, "mean_states_per_eV_per_atom_in_ranges_from_the_fermi_level": {"−1.5 to 0 eV": 0.69, "−0.3 to 0 eV": 0.66, "0 to 0.3 eV": 0.48, "0 to 1.5 eV": 0.6}, "shares_at_the_fermi_level_percent": {"Hf 5d": 79, "Cu 3d": 6, "Zn 3d": 1, "the rest": 14}, "states_at_the_fermi_level_per_eV_per_atom_of_its_element": {"Hf 5d": 0.98, "Cu 3d": 0.31, "Zn 3d": 0.013}}, "structure": {"cell": {"a": 3.263, "c": 13.1}, "sites": [["Hf", "2g", 0, 0, 0.1205], ["Hf", "2g", 0, 0, 0.3737], ["Cu", "1c", 0.5, 0.5, 0], ["Zn", "1d", 0.5, 0.5, 0.5], ["Zn", "2h", 0.5, 0.5, 0.2475]], "relaxed_in": "r²SCAN", "starting_structure": "a calculated one from the Alexandria database"}, "ground_state": {"method": "r²SCAN", "program": "our DFT code", "energy_above_hull_meV_per_atom": 43, "magnetic_order": "antiferromagnetic", "kind_of_order_is_decided_in_this_method": false}, "notes_on_the_results": {"notes": ["Within 1.5 eV of the Fermi level the density of states, per eV and atom and averaged over about 0.1 eV, is highest (0.99) at −0.60 eV. It stays above half of that from −1.18 to +0.18 eV. Within 1.5 eV of the Fermi level it is lowest (0.24) at +0.35 eV.", "The remaining notes are on the crystal's structure and ground state.", "The magnetic order is undecided, since the lowest states are too close to rank with confidence. DFT often gives a metal weak moments that the real one lacks, so this one's may not be real."]}, "run_times": {"this_property": ["Our DFT code, r²SCAN single point with density of states (16 atoms, 363 k-points, 1,200-point k-mesh for the density of states, spin-polarised): 86 s on 16 vCPUs (AMD EPYC)."]}}